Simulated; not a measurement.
{"formula": "HoCuAl", "space_group": "P-62m", "property": "Bader charges", "method": {"name": "r²SCAN, with Bader's analysis of the density", "program": "our DFT code", "known_error": "In our tests on ten compounds of lanthanides with 4f in the core, our DFT code's charge on the lanthanide was 0.03 to 0.08 e higher than VASP's, and no other element's differed by more."}, "notes": ["Sites are numbered by element in the order of the structure's list, and are given only where an element's atoms differ by 0.05 e or more.", "A Bader charge is not an oxidation state: in a salt it's usually smaller, and in an alloy it also counts how the atoms share the space.", "Our own script averages the atoms' charges, and gives any maximum of the density on a bond between two like atoms of a non-metal or metalloid to those atoms.", "Electrons between the atoms, as in an electride, count as an atom's unless the density has a maximum there.", "The remaining notes are on the crystal's structure and ground state.", "Ho is calculated as trivalent, with its 4f electrons held in the core, so their moment and levels are left out. Its PAW file is pslibrary's, regenerated with an added f projector that was set by agreement with VASP."], "caution": "The crystal's structure or ground state is in some doubt; see the notes after the results.", "structure": {"cell": {"a": 6.976, "c": 3.968}, "sites": [["Ho", "3f", 0.4153, 0, 0], ["Cu", "1a", 0, 0, 0], ["Cu", "2d", "1/3", "2/3", 0.5], ["Al", "3g", 0.7655, 0, 0.5]], "relaxed_in": "r²SCAN", "starting_structure": "a calculated one from the Materials Project"}, "values": {"mean_charges_e": {"Ho": 1.45, "Cu": -1.8, "Al": 0.35}, "charges_of_unlike_sites_e": {"Cu1": -2.34, "Cu2": -1.53}, "mean_basin_volumes_Å3": {"Ho": 16.8, "Cu": 22.9, "Al": 16.0}}, "ground_state": {"method": "r²SCAN", "program": "our DFT code", "energy_above_hull_meV_per_atom": 0, "magnetic_order_without_4f_moments": "none"}, "notes_on_the_results": {"notes": ["The remaining notes are on the crystal's structure and ground state.", "Learned potentials relaxed some other structures of this formula and put them higher, and DFT didn't calculate them, so one may still be lower."]}, "run_times": {"this_property": ["Our DFT code, r²SCAN single point with Bader charges (9 atoms, 588 k-points): 34 s on 4 vCPUs (AMD EPYC)."]}}